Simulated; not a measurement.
{"formula": "Y4In2CN", "space_group": "P-3m1", "property": "Bader charges", "method": {"name": "r²SCAN, with Bader's analysis of the density", "program": "our DFT code", "known_error": "In our tests on over 100 crystals, our DFT code's and VASP's mean charges of an element differed by 0.01 e in the median, and by about 0.3 e at most, in perchlorates, where our DFT code's match a calculation with all the electrons."}, "notes": ["A Bader charge is not an oxidation state: in a salt it's usually smaller, and in an alloy it also counts how the atoms share the space.", "Our own script averages the atoms' charges, and gives any maximum of the density on a bond between two like atoms of a non-metal or metalloid to those atoms.", "Electrons between the atoms, as in an electride, count as an atom's unless the density has a maximum there."], "structure": {"cell": {"a": 3.577, "c": 15.949}, "sites": [["Y", "2d", "1/3", "2/3", 0.0851], ["Y", "2d", "1/3", "2/3", 0.4165], ["In", "2d", "1/3", "2/3", 0.7465], ["C", "1a", 0, 0, 0], ["N", "1b", 0, 0, 0.5]], "relaxed_in": "r²SCAN", "starting_structure": "a calculated one from the Open Quantum Materials Database"}, "values": {"mean_charges_e": {"Y": 1.69, "In": -1.21, "C": -2.29, "N": -2.06}, "mean_basin_volumes_Å3": {"Y": 16.1, "In": 37.6, "C": 19.8, "N": 17.2}}, "ground_state": {"method": "r²SCAN", "program": "our DFT code", "energy_above_hull_meV_per_atom": 109, "magnetic_order": "none"}, "run_times": {"this_property": ["Our DFT code, r²SCAN single point with Bader charges (8 atoms, 784 k-points): 21 s on 4 vCPUs (Intel Xeon)."]}}